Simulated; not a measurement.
{"formula": "Sc2GeBr2", "space_group": "R-3m", "property": "spin–orbit splittings at the band edges", "method": {"name": "r²SCAN with spin–orbit coupling", "program": "dft", "known_error": "In our tests on 11 semiconductors with no atom heavier than tellurium, r²SCAN's split-off energies were typically 5% under the measured ones (in Carrier and Wei, arXiv:cond-mat/0403409), while its gaps are usually too narrow, and its spin splittings have had only one test against measurement (Sakano et al., arXiv:1205.3005)."}, "notes": ["The bands, and so the gap, were made self-consistent with spin–orbit coupling, with no atom moved."], "caution": "The crystal's structure or ground state is in some doubt; see the notes after the results.", "structure": {"cell": {"a": 3.855, "c": 28.653}, "sites": [["Sc", "6c", 0, 0, 0.3861], ["Ge", "3a", 0, 0, 0], ["Br", "6c", 0, 0, 0.222]], "relaxed_in": "r²SCAN+rVV10", "starting_structure": "a calculated one, made by putting other elements into a structure from the Materials Project or the Crystallography Open Database and relaxing it with the learned potential PET-OMat"}, "values": {"r²SCAN_gap_without_the_coupling_eV": 0.1, "r²SCAN_gap_with_the_coupling_eV": 0.0}, "ground_state": {"method": "r²SCAN+rVV10", "program": "dft", "energy_above_hull_meV_per_atom": 0, "magnetic_order": "none"}, "notes_on_the_results": {"notes": ["With the coupling any gap is under 0.05 eV in this functional, so there are no band edges to tell of.", "HSE06 with the coupling keeps a gap, of 0.25 eV.", "The remaining notes are on the crystal's structure and ground state.", "In r²SCAN+rVV10, a gap as narrow as this crystal's is often half the real one, or less."]}, "run_times": {"this_property": ["r²SCAN single point, 2 runs (5 atoms): 4 s (100 k-points) and 7 s (432 k-points) on 4 vCPUs (AMD EPYC).", "r²SCAN single point with band energies, 2 runs (5 atoms, 242 k-points): 3 s (bands at 8 k-points) and 5 s (bands at 112 k-points) on 4 vCPUs (AMD EPYC).", "r²SCAN+SOC single point with band energies (5 atoms, 121 k-points, with a search for the band edges over many further k-points): 7 s on 16 vCPUs (AMD EPYC).", "Together these used 3.1 vCPU-minutes."]}}